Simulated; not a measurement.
{"formula": "RbHg2I", "space_group": "Cmcm", "property": "refractive index and optical absorption", "method": {"name": "r²SCAN+rVV10 by independent particles, moved to HSE06's gap, without excitons, local fields, phonons or spin–orbit coupling", "program": "dft", "known_error": "In our tests on 54 crystals with direct gaps over 1.2 eV, it missed the refractive index measured below the gap by 3% on average, while Abbe numbers were about a quarter too high, and absorption near the edge was often only half the measured."}, "notes": ["If p, d or f levels of Hg and I form a band edge, spin–orbit coupling mixes them, which can shrink the spread between polarisations.", "The onsets share the error of HSE06's gap. In our tests on 150 semiconductors to which it gave 1 to 4 eV, HSE06 missed the measured gap by 0.3 eV on average, and was up to about 1 eV too narrow in ionic ones.", "The remaining notes are on the crystal's structure and ground state.", "The gap in r²SCAN+rVV10 is typically 20 to 30% too narrow, by our tests.", "With spin–orbit coupling a gap in r²SCAN+rVV10 is usually too narrow, so it needn't be nearer the real one than the gap without."], "caution": "Some of these results are doubtful; see the notes after them.", "structure": {"cell": {"a": 5.048, "b": 23.417, "c": 5.051}, "sites": [["Rb", "4c", 0, 0.1706, 0.25], ["Hg", "4c", 0, 0.5447, 0.25], ["Hg", "4c", 0, 0.9544, 0.25], ["I", "4c", 0, 0.3258, 0.25]], "relaxed_in": "r²SCAN+rVV10", "starting_structure": "a calculated one from the Alexandria database"}, "values": {"refractive_index_at_long_wavelengths": 2.62, "electronic_permittivity": 6.84, "refractive_index_at_589_nm": 3.79, "refractive_index_at_589_nm_by_polarisation": {"along a": 4.23, "along b": 2.79, "along c": 4.2}, "birefringence_at_long_wavelengths": 0.242, "birefringence_at_589_nm": 1.441, "abbe_number": null, "onset_of_direct_absorption_at_1_per_μm_eV": 2.05, "onset_above_band_gap_eV": 0.65, "onset_of_direct_absorption_at_10_per_μm_eV": 2.1, "direct_absorption_at_589_nm_per_μm": 11, "efficiency_of_an_ideal_solar_cell_0.5_μm_thick_by_direct_absorption_percent": 13.4}, "ground_state": {"method": "r²SCAN+rVV10", "program": "dft", "energy_above_hull_meV_per_atom": 90, "magnetic_order": "none"}, "notes_on_the_results": {"notes": ["Every transition is moved down by 0.01 eV, which makes the least direct gap 2.05 eV, as in HSE06. The band gap in HSE06 is 1.40 eV, and without phonons nothing is absorbed between the two.", "The transition across r²SCAN+rVV10's least direct gap, at Γ, is allowed: its Kane energy 2|p|²/m is 8.35 eV, as a mean over polarisations (0.00 along a, 0.00 along b and 25 along c). That is summed over the 2 transitions within about 0.03 eV of the lowest. Another strong transition lies only 0.05 eV higher, and isn't counted.", "Some polarisation reaches 1 per μm at 2.05 eV, and at 2.49 eV all of them do, a spread of 0.44 eV. By axis, it is first reached at 2.05 eV along a, 2.49 eV along b and 2.05 eV along c.", "Up to 9 eV, the mean ε₂, smoothed by 0.1 eV, has peaks of 11 at 2.9 eV, 8.5 at 4.2 eV, 2.6 at 6.1 eV and 3.4 at 7.9 eV.", "Light of 589 nm lies above the direct gap, so the index there is the real part of a complex one, which we haven't tested and which can change fast with the wavelength. The mean index rises by 0.1193 from 656 to 486 nm, for an Abbe number of 23.2, which doesn't count, since the crystal absorbs at or near those wavelengths.", "Sunlight (AM1.5G) offers 32.7 mA/cm² above the band gap of 1.40 eV, of which a film 500 nm thick on a mirror, with no reflection at its front, absorbs 13.4 by direct transitions. With only the radiative loss of a perfect absorber with that gap, a film's efficiency would be 13.4%. With so indirect a gap a real film also absorbs with a phonon's help, as silicon does, and could be far more efficient.", "Spin–orbit coupling, which is left out, narrows the least direct gap by 0.16 eV, and may move the onsets by as much.", "The remaining notes are on the crystal's structure and ground state.", "The crystal's relaxation began in space group P2_1/m with 8 atoms in the primitive cell, and ended within 0.03 Å of the higher symmetry of space group Cmcm.", "The crystal's strongest bonds, judged by their lengths, formed layers before its relaxation, and now form a three-dimensional network."]}, "run_times": {"this_property": ["HSE06 single point with band energies (8 atoms, 60 k-points, bands at 9 k-points): 38 s on 16 vCPUs (Intel Xeon).", "r²SCAN+rVV10 single point with independent-particle optics (8 atoms, 60 k-points, 30-point k-mesh for the optics, 117 bands, k·p interpolation between the k-points): 85 s on 4 vCPUs (Intel Xeon).", "r²SCAN+rVV10 single point with independent-particle optics (8 atoms, 60 k-points, 1 k-point for the optics, 18 empty bands): 39 s on 4 vCPUs (Intel Xeon).", "Together these used 18 vCPU-minutes."]}}